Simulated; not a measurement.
{"formula": "FeRh6Al5", "space_group": "Cmmm", "property": "magnetic moments under pressure", "method": {"name": "r²SCAN, from cells of slightly less and more volume with the shape and atoms relaxed, at 0 K", "program": "dft", "known_error": "In our tests of r²SCAN on three strongly magnetic metals, the net moment's fall with pressure was within 12% of the measured one in two of them, but three times too small in YFe₂, and in 29 crystals whose d ln m/d ln V was 1 or more, another meta-GGA found no magnetic order in half, and typically differed by a factor of two in the rest."}, "notes": ["The remaining notes are on the crystal's structure and ground state.", "r²SCAN puts the magnetic metals Cr, Fe and Co too low in energy beside many of their compounds, so one that has been made can seem unstable, most of all where that element is among its competing phases.", "r²SCAN can give a metal moments that are too large, or that the real one lacks, and can choose the wrong order."], "values": {"log_moment_slope_with_log_volume": 0.39, "hydrostatic_bulk_modulus_GPa": 215}, "structure": {"cell": {"a": 4.216, "b": 12.657, "c": 5.953}, "sites": [["Fe", "2a", 0, 0, 0], ["Rh", "4l", 0, 0.5, 0.251], ["Rh", "8n", 0, 0.1673, 0.2508], ["Al", "2d", 0, 0, 0.5], ["Al", "4i", 0, 0.3342, 0], ["Al", "4j", 0, 0.3333, 0.5]], "relaxed_in": "r²SCAN", "starting_structure": "a guess, made by putting other elements into another crystal's structure, and relaxing or resizing it with learned potentials"}, "ground_state": {"method": "r²SCAN", "program": "dft", "energy_above_hull_meV_per_atom": 5, "magnetic_order": "antiferromagnetic"}, "notes_on_the_results": {"notes": ["With 2% less and more volume (steps of 0.02 in ln V), and the shape and atoms relaxed, in the same magnetic order, the pressure changes by +4.49 and −4.10 GPa, which is a bulk modulus of 215 GPa. Each 1% of volume changes a by 0.33%, b by 0.34% and c by 0.33%.", "The integral of the spin density's size, which is 0.40 μB per atom, changes by −0.78% when squeezed and by +0.77% when stretched, so d ln m/d ln V is 0.39."]}, "run_times": {"this_property": ["r²SCAN relaxation in a fixed cell, 8 runs (24 atoms, 270 k-points, spin-polarised): from 42 s (3 steps) to 1.8 min (2 steps) on 16 vCPUs, summing to 10 min."]}}